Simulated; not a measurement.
{"subject": "Diffusion of Sb in place of Si, with one Si vacancy, along the coincidence interface of C54 TiSi2(001) with Ta-terminated WC-type TaN(0001)", "series": ["Vacancies, alone or with a guest, diffusing along the coincidence interface of C54 TiSi2(001) with Ta-terminated WC-type TaN(0001), in which the moving element changes", "Diffusion of Sb in place of Si, with one Si vacancy, along interfaces of TiSi2 (C54), in which the liner or cap changes"], "method": "Plane-wave PAW r²SCAN, at a cutoff of 510 eV, with no spin–orbit coupling, zero-point energy, tunnelling or entropy. The periodic cell has 259 sites and one defect, 12.6 Å from its images. Its size is fixed, as are the atoms at its second interface, 13.0 Å away through the TiSi2 and 11.2 Å on the other side. The perfect crystal's cell has 96 sites, and meshes that are about as dense. A learned potential proposed the defect's forms and the hops between them, some of several atoms at once, from 4.5 Å into the TiSi2, where heights are negative, to 1.0 Å beyond the interface. The guest wasn't tried on the sites of the TaN or inside that, where it may lie lower. An optimiser of ours then relaxed on r²SCAN's forces the forms that might be lowest, and the forms and saddles of the lowest routes, aiming at 0.03 eV/Å, on 4 k-points and with a Gaussian smearing of 0.25 eV. Those runs had no spin. It passed by those of the host's hops that the potential, corrected by the case's DFT results, put about 0.3 eV or more under their route's top. For some lesser hop it found only a path that stays under the route's top, and no saddle. Hops in which atoms pass from site to site in a ring round the cell, or that take an antisite about half its width from the rest of the defect, were left out. Each relaxed hop was traced from end to end, in steps that move no atom by more than about 1 Å, so a short one may have no points but its ends and its top. No frequencies were calculated. Each energy is a single point on 19 k-points, with a search for lower electronic states, extrapolated from a smearing of 0.15 eV. There the program solves a few k-points and interpolates to the rest, and the search's trials take a coarser mesh. The other methods are such single points on r²SCAN's deciding structures, on 19 k-points, scaled to their own volume of TiSi2: PBEsol (480 eV, lengths × 0.996) and RPBE (480 eV, lengths × 1.0114). Lengths, charges and moments are r²SCAN's. A route is a chain of hops that carries Sb on without end, at least partly along the named direction, and its migration barrier is its highest point over that defect's lowest form. A guest and its vacancy or extra atom travel together, within about half the cell's width, so routes on which they part are left out. Of the host's atoms only Si was sent from site to site, so forms and routes with antisites weren't sought, though any that turned up count. They could raise or lower the barrier. Each migration barrier counts from the lowest state in its own cell, so where the interface binds the mover it can have a higher one than the crystal and still carry more.", "known_errors": "In random cases without a gap, a second search, twice as hard and on another potential, changed the easiest direction's value by 0.03 eV on average (2% of the mean value), and by over 0.1 eV in 4 of 32, and the other direction's by 0.02 eV on average (1% of the mean value), and by over 0.1 eV in 3 of 32. In tests, mostly of metals' grain boundaries, a new search in a cell of about twice the area changed the easiest direction's value by 0.15 eV on average (8% of the mean value), and by over 0.1 eV in 7 of 12, and the other direction's by 0.13 eV on average (6% of the mean value), and by over 0.1 eV in 3 of 11. One ordered boundary or interface at 0 K isn't a real one, which is more disordered and has many routes. ", "lab_check": "This sort missed its lab check, of activation energies along wires' interfaces. Differences between liners or caps were off by 0.39 eV, or 128% of their measured size. Real liners and caps are often amorphous, and ours are crystals.", "clean_interface": {"method": "r²SCAN", "surface_cells_of_wire_and_partner": [7, 19], "angle_between_their_shortest_lattice_vectors_deg": 4.2, "wire_strain_percent": 0, "partner_principal_strains_percent": [-1.2, -1.8], "wire_thickness_A": 13.0, "partner_thickness_A": 11.1, "wire_atoms_in_a_full_layer": 21, "wire_atoms_added_at_the_interface": 0, "wires_outer_layers": [{"atoms": 21, "spacing_from_the_partners_first_layer_A": 2.35}], "pairs_across_the_interface": {"Si-N": {"shortest_A": 3.7}, "Si-Ta": {"shortest_A": 2.55, "within_3.37_A": {"pairs_per_nm2": 26.2, "mean_A": 2.8}}, "Ti-N": {"shortest_A": 3.95}, "Ti-Ta": {"shortest_A": 2.62, "within_3.96_A": {"pairs_per_nm2": 21.8, "mean_A": 3.23}}}, "work_of_separation_J_m2": 4.22, "work_of_parting_one_layer_within_the_wire_J_m2": 2.88, "found_by": "learned potentials' searches over translations and the number of the wire's formula units, with the lowest forms relaxed in r²SCAN. The orientation and termination were chosen, and the interface was kept sharp."}, "doubts": ["Some of these results are doubtful; see the notes after them."], "in_the_perfect_crystal": [{"defect": "Sb in place of Si, with one Si vacancy", "searched": {"PET-MAD": {"starts": 48, "forms": 22, "paths": 80}, "r²SCAN": {"forms": 7, "paths": 5, "further_tops_looked_at": 2}}, "forms": [{"form": "A", "Sb": {"neighbours_A": {"Ti": [2.61, 2.7, 2.7, 2.85, 2.88], "Si": [2.74, 2.77, 2.8, 2.99, 3.08, 3.08, 3.27, 3.38]}, "next_atom_beyond_those_A": 4.06, "Voronoi_volume_A3": 17.2, "from_the_nearest_Si_site_A": 0.21, "Bader_charge_e": -0.59}, "emptiest_Si_site_before_it_was_emptied": {"neighbours_A": {"Si": [2.52, 2.52, 2.67, 2.79, 2.79, 3.19, 3.19, 3.19, 3.19], "Ti": [2.55, 2.55, 2.74, 2.74, 2.78]}, "next_atom_beyond_those_A": 4.18, "Voronoi_volume_A3": 13.9}, "nearest_atom_to_that_site_now_A": 2.31, "Sb_to_that_A": 2.31, "over_the_lowest_form_eV": {"r²SCAN": 0.0}}, {"form": "B", "Sb": {"neighbours_A": {"Ti": [2.6, 2.65, 2.75, 2.77, 2.91], "Si": [2.63, 2.75, 2.87, 2.96, 3.1, 3.23, 3.25, 3.3]}, "next_atom_beyond_those_A": 4.07, "Voronoi_volume_A3": 16.7, "from_the_nearest_Si_site_A": 0.18, "Bader_charge_e": -0.67}, "emptiest_Si_site_before_it_was_emptied": {"neighbours_A": {"Si": [2.52, 2.52, 2.67, 2.79, 2.79, 3.19, 3.19, 3.19, 3.19], "Ti": [2.55, 2.55, 2.74, 2.74, 2.78]}, "next_atom_beyond_those_A": 4.18, "Voronoi_volume_A3": 13.9}, "nearest_atom_to_that_site_now_A": 2.54, "Sb_to_that_A": 2.61, "over_the_lowest_form_eV": {"r²SCAN": 0.13}}, {"form": "C", "Sb": {"neighbours_A": {"Ti": [2.63, 2.63, 2.76, 2.77, 2.84], "Si": [2.68, 2.68, 2.82, 2.9, 2.91, 3.19, 3.21, 3.22, 3.23]}, "next_atom_beyond_those_A": 4.17, "Voronoi_volume_A3": 15.4, "from_the_nearest_Si_site_A": 0.03, "Bader_charge_e": -0.58}, "emptiest_Si_site_before_it_was_emptied": {"neighbours_A": {"Si": [2.52, 2.52, 2.67, 2.79, 2.79, 3.19, 3.19, 3.19, 3.19], "Ti": [2.55, 2.55, 2.74, 2.74, 2.78]}, "next_atom_beyond_those_A": 4.18, "Voronoi_volume_A3": 13.9}, "nearest_atom_to_that_site_now_A": 2.52, "Sb_to_that_A": 4.73, "over_the_lowest_form_eV": {"r²SCAN": 0.44}}, {"form": "D", "Sb": {"neighbours_A": {"Ti": [2.62, 2.62, 2.77, 2.77, 2.82], "Si": [2.69, 2.69, 2.79, 2.89, 2.89, 3.21, 3.21, 3.22, 3.22]}, "next_atom_beyond_those_A": 4.19, "Voronoi_volume_A3": 15.3, "from_the_nearest_Si_site_A": 0.01, "Bader_charge_e": -0.6}, "emptiest_Si_site_before_it_was_emptied": {"neighbours_A": {"Si": [2.52, 2.52, 2.67, 2.79, 2.79, 3.19, 3.19, 3.19, 3.19], "Ti": [2.55, 2.55, 2.74, 2.74, 2.78]}, "next_atom_beyond_those_A": 4.18, "Voronoi_volume_A3": 13.9}, "nearest_atom_to_that_site_now_A": 2.52, "Sb_to_that_A": 5.47, "over_the_lowest_form_eV": {"r²SCAN": 0.49}}], "main_hops": [{"hop": 1, "between_forms": ["B", "B"], "atoms_that_move_A": [["Sb", 2.43]], "Sb_at_the_top": {"neighbours_A": {"Si": [2.53, 2.53], "Ti": [2.61, 2.61, 2.61, 2.97, 2.97]}, "next_atom_beyond_those_A": 3.61, "Voronoi_volume_A3": 18.7, "Bader_charge_e": -0.83}, "top_over_its_two_ends_eV": {"r²SCAN": [0.59, 0.59]}, "top_over_the_lowest_form_eV": {"r²SCAN": 0.73}}, {"hop": 2, "between_forms": ["D", "C"], "atoms_that_move_A": [["Si", 2.64]], "Si_at_the_top": {"neighbours_A": {"Si": [2.31, 2.34], "Ti": [2.49, 2.5, 2.53, 2.82, 2.98]}, "next_atom_beyond_those_A": 3.54, "Voronoi_volume_A3": 16.7, "Bader_charge_e": -0.71}, "top_over_its_two_ends_eV": {"r²SCAN": [0.41, 0.45]}, "top_over_the_lowest_form_eV": {"r²SCAN": 0.89}}], "lowest_route_in_any_direction": {"hops_in_a_repeat": 10, "repeat_A": 4.75, "highest_hop": 2, "migration_barrier_eV": {"r²SCAN": 0.89, "PBEsol": 1.01, "RPBE": 0.9}}}], "at_the_interface": [{"defect": "Sb in place of Si, with one Si vacancy", "searched": {"PET-MAD": {"starts": 292, "forms": 346, "paths": 501}, "r²SCAN": {"forms": 93, "paths": 44, "further_tops_looked_at": 35}}, "forms": [{"form": "A", "Sb": {"height_A": -1.09, "neighbours_A": {"Ti": [2.73, 2.88, 2.98, 3.07], "Ta": [2.79, 2.86, 2.9], "Si": [2.93, 3.03, 3.09, 3.15, 3.42]}, "next_atom_beyond_those_A": 3.75, "Voronoi_volume_A3": 19.0, "from_the_nearest_Si_site_A": 0.41, "Bader_charge_e": -0.78, "moment_muB": -0.0}, "emptiest_Si_site_before_it_was_emptied": {"height_A": -1.49, "neighbours_A": {"Si": [2.37, 2.63, 2.67, 2.97, 2.98, 3.11], "Ti": [2.42, 2.7, 2.7, 2.7], "Ta": [2.55]}, "next_atom_beyond_those_A": 3.83, "Voronoi_volume_A3": 14.1}, "nearest_atom_to_that_site_now_A": 1.76, "Sb_to_that_A": 4.77, "host_atoms_well_off_their_sites": 6, "over_the_lowest_form_eV": {"r²SCAN": 0.0}}, {"form": "B", "Sb": {"height_A": -1.03, "neighbours_A": {"Ti": [2.55, 2.72, 2.83], "Ta": [2.63, 2.83, 3.08], "Si": [3.2]}, "next_atom_beyond_those_A": 3.3, "Voronoi_volume_A3": 19.8, "from_the_nearest_Si_site_A": 0.93, "Bader_charge_e": -0.82, "moment_muB": -0.0}, "emptiest_Si_site_before_it_was_emptied": {"height_A": -1.2, "neighbours_A": {"Si": [2.54, 2.62, 2.64, 2.8, 3.16], "Ti": [2.55, 2.67, 2.85, 3.1], "Ta": [2.56, 3.01]}, "next_atom_beyond_those_A": 3.29, "Voronoi_volume_A3": 15.0}, "nearest_atom_to_that_site_now_A": 1.74, "Sb_to_that_A": 1.74, "over_the_lowest_form_eV": {"r²SCAN": 0.67}}, {"form": "C", "Sb": {"height_A": -1.17, "neighbours_A": {"Ta": [2.64, 2.99], "Ti": [2.65, 2.76, 2.9, 3.13], "Si": [2.71, 2.82, 2.91, 3.07, 3.24]}, "next_atom_beyond_those_A": 3.34, "Voronoi_volume_A3": 17.1, "from_the_nearest_Si_site_A": 0.07, "Bader_charge_e": -0.62, "moment_muB": 0.01}, "emptiest_Si_site_before_it_was_emptied": {"height_A": -3.4, "neighbours_A": {"Si": [2.49, 2.68, 2.77, 2.8, 2.8, 3.1, 3.14, 3.15, 3.19], "Ti": [2.5, 2.52, 2.69, 2.77, 2.81]}, "next_atom_beyond_those_A": 4.15, "Voronoi_volume_A3": 14.1}, "nearest_atom_to_that_site_now_A": 2.45, "Sb_to_that_A": 4.42, "over_the_lowest_form_eV": {"r²SCAN": 1.45}}], "main_hops": [{"hop": 1, "between_forms": ["one that isn't listed", "one that isn't listed"], "atoms_that_move_A": [["Si", 2.96], ["Sb", 1.43], ["Si", 1.08], ["Ti", 0.83]], "Sb_at_the_top": {"height_A": -1.09, "neighbours_A": {"Ti": [2.66, 2.77, 2.91, 3.15], "Ta": [2.68, 2.87, 3.16], "Si": [2.85, 2.87, 3.0, 3.19]}, "next_atom_beyond_those_A": 3.43, "Voronoi_volume_A3": 18.1, "moment_muB": 0.0}, "top_over_the_lowest_form_eV": {"r²SCAN": 2.44}}, {"hop": 2, "between_forms": ["one that isn't listed", "one that isn't listed"], "atoms_that_move_A": [["Si", 2.59], ["Sb", 1.65]], "Sb_at_the_top": {"height_A": -1.08, "neighbours_A": {"Ta": [2.69, 2.96, 3.02], "Si": [2.73, 2.81, 3.0, 3.22, 3.23], "Ti": [2.75, 2.81, 2.87, 2.93]}, "next_atom_beyond_those_A": 3.83, "Voronoi_volume_A3": 17.6, "Bader_charge_e": -0.72, "moment_muB": 0.0}, "top_over_the_lowest_form_eV": {"r²SCAN": 2.44}}, {"hop": 3, "between_forms": ["one that isn't listed", "one that isn't listed"], "atoms_that_move_A": [["Si", 3.04]], "Si_at_the_top": {"height_A": -2.23, "neighbours_A": {"Si": [2.21, 2.32], "Ti": [2.45, 2.54, 2.66, 2.79]}, "next_atom_beyond_those_A": 3.26, "Voronoi_volume_A3": 17.1, "moment_muB": -0.0}, "top_over_the_lowest_form_eV": {"r²SCAN": 2.46}}, {"hop": 4, "between_forms": ["C", "B"], "atoms_that_move_A": [["Si", 3.13], ["Sb", 1.79]], "Sb_at_the_top": {"height_A": -1.11, "neighbours_A": {"Ti": [2.58, 2.7, 2.98, 3.23], "Ta": [2.61, 2.99, 3.11], "Si": [2.9, 2.93, 3.18, 3.24]}, "next_atom_beyond_those_A": 3.34, "Voronoi_volume_A3": 18.3, "moment_muB": 0.01}, "top_over_its_two_ends_eV": {"r²SCAN": [1.02, 1.8]}, "top_over_the_lowest_form_eV": {"r²SCAN": 2.47}}], "lowest_route_along_[110]": {"hops_in_a_repeat": 47, "repeat_A": {"[110]": 2.32, "the normal to [110]": 12.4}, "highest_hop": 4, "migration_barrier_eV": {"r²SCAN": 2.47, "PBEsol": 2.5, "RPBE": 2.35}}, "lowest_route_along_the_normal_to_[110]": {"hops_in_a_repeat": 47, "repeat_A": {"[110]": 2.32, "the normal to [110]": 12.4}, "highest_hop": 4, "migration_barrier_eV": {"r²SCAN": 2.47, "PBEsol": 2.5, "RPBE": 2.35}}}], "result": {"in the perfect crystal": {"migration_barrier_eV": {"r²SCAN": 0.89, "PBEsol": 1.01, "RPBE": 0.9}}, "along [110]": {"migration_barrier_eV": {"r²SCAN": 2.47, "PBEsol": 2.5, "RPBE": 2.35}}, "along the normal to [110]": {"migration_barrier_eV": {"r²SCAN": 2.47, "PBEsol": 2.5, "RPBE": 2.35}}, "segregation_energy_eV_negative_if_bound": {"r²SCAN": -1.78, "PBEsol": -1.64, "RPBE": -1.62}, "easiest_top_over_the_lowest_state_in_the_perfect_crystal_eV": {"r²SCAN": 0.68, "PBEsol": 0.85, "RPBE": 0.73}, "easiest_direction_less_the_perfect_crystal_eV": {"r²SCAN": 1.58, "PBEsol": 1.49, "RPBE": 1.45}, "agreement": "The methods agree on the sign. In r²SCAN, PBEsol and RPBE the migration barrier is higher along the interface. They span 0.13 eV, or 8% of the largest.", "with_the_segregation_energy_counted": {"about": "That difference plus the segregation energy is the change in the activation energy of the flux that this defect carries, while it's dilute and in equilibrium with the perfect crystal. A strongly bound one soon fills its sites, and then gains less. Another defect may carry more.", "easiest_direction_less_the_perfect_crystal_eV": {"r²SCAN": -0.21, "PBEsol": -0.16, "RPBE": -0.17}, "agreement": "The methods agree on the sign. In r²SCAN, PBEsol and RPBE that flux has a lower activation energy along the interface. They span 0.05 eV, or 24% of the largest."}, "log10_rates": {"about": "The common logarithm of (kT/h) exp(−E/kT), per second, with that migration barrier as E. The prefactor is assumed, and entropies and correlation are left out, so it may be off by a few powers of ten. It's for a defect that is already there.", "at_100_C": {"easiest direction": {"r²SCAN": -20.5, "PBEsol": -20.9, "RPBE": -18.8, "spread": 2.1}, "perfect crystal": {"r²SCAN": 0.9, "PBEsol": -0.8, "RPBE": 0.7, "spread": 1.7}}, "at_400_C": {"easiest direction": {"r²SCAN": -5.3, "PBEsol": -5.6, "RPBE": -4.4, "spread": 1.2}, "perfect crystal": {"r²SCAN": 6.5, "PBEsol": 5.6, "RPBE": 6.4, "spread": 0.9}}}}, "structures": {"of": "Sb in place of Si, with one Si vacancy, at the interface, relaxed in r²SCAN", "cell_A": [[11.873, 4.1324, 0.0], [2.3153, 12.3972, 0.0], [0.4343, 0.3208, 24.1686]], "interface_at_z_A": 12.08, "symbols": "Ti Ti Ti Ti Ti Ti Ti N N N N N N N N N N N N N N N N N N N Ta Ta Ta Ta Ta Ta Ta Ta Ta Ta Ta Ta Ta Ta Ta Ta Ta Ta Ta Si Si Si Si Si Si Si Si Si Si Si Si Si Si Ti Ti Ti Ti Ti Ti Ti Ti Ti Ti Ti Ti Ti Ti Ti Ti Ti Ti Ti Ti Ti Ti Ti Ti Ti Ti Ti Ti Ti Ti Ti Ti Ti Ti Ti Ta Ta Ta Ta Ta Ta Ta Ta Ta Ta Ta Ta Ta Ta Ta Ta Ta Ta Ta N N N N N N N N N N N N N N N N N N N Ta Ta Ta Ta Ta Ta Ta Ta Ta Ta Ta Ta Ta Ta Ta Ta Ta Ta Ta N N N N N N N N N N N N N N N N N N N Ta Ta Ta Ta Ta Ta Ta Ta Ta Ta Ta Ta Ta Ta Ta Ta Ta Ta Ta Si Si Si Si Si Si Si Si Si Si Si Si Si Si Si Si Si Si Si Si Si Si Si Si Si Si Si Si Si Si Si Si Si Si Si Si Si Si Si Si Si Si Si Si Si Si Si Si Si Si Si Si Si Si Si Si Si Si Si Si Si Si Si Si Si Si Si Si Sb", "lowest_form_A": [[2.33, 12.21, 0.25], [2.36, 3.86, 0.28], [7.1, 4.07, 0.21], [4.45, 7.8, 0.21], [9.18, 8.05, 0.25], [6.93, 12.13, 0.25], [11.47, 12.01, 0.26], [4.45, 2.2, 20.54], [9.67, 14.34, 20.48], [6.08, 4.59, 20.5], [4.84, 7.21, 20.48], [8.96, 4.38, 20.5], [7.69, 6.99, 20.48], [6.47, 9.6, 20.47], [14.16, 16.54, 20.51], [10.56, 6.76, 20.51], [9.32, 9.38, 20.54], [8.06, 11.98, 20.53], [1.58, 2.39, 20.55], [12.2, 9.17, 20.5], [10.94, 11.77, 20.55], [3.2, 4.79, 20.52], [1.98, 7.4, 20.51], [12.56, 14.17, 20.53], [3.54, 9.81, 20.48], [5.16, 12.2, 20.52], [2.96, 1.46, 22.1], [8.16, 13.65, 21.95], [4.6, 3.89, 22.01], [3.4, 6.44, 21.97], [7.45, 3.58, 21.88], [6.2, 6.26, 21.99], [4.95, 8.91, 21.86], [12.64, 15.89, 22.02], [8.99, 6.06, 21.97], [7.8, 8.62, 21.98], [6.56, 11.26, 21.94], [11.89, 5.79, 21.98], [10.73, 8.45, 21.97], [9.44, 11.04, 22.1], [1.68, 4.06, 21.97], [12.37, 10.84, 21.98], [11.09, 13.46, 21.98], [2.1, 9.03, 22.01], [3.63, 11.43, 21.97], [2.21, 9.55, 0.19], [5.03, 10.94, 24.16], [2.34, 1.17, 0.48], [4.65, 2.37, 0.06], [9.69, 13.97, 24.17], [11.64, 14.68, 0.18], [4.65, 5.15, 0.07], [6.91, 6.72, 0.06], [9.68, 5.18, 0.04], [11.97, 6.69, 0.05], [6.89, 9.52, 0.03], [9.19, 10.7, 0.47], [11.53, 9.24, 0.04], [1.86, 6.78, 0.02], [12.84, 14.18, 2.38], [1.01, 1.81, 2.4], [8.11, 14.19, 2.3], [3.34, 5.92, 2.21], [8.16, 5.92, 2.2], [5.7, 10.05, 2.28], [10.5, 10.02, 2.38], [3.31, 10.02, 4.48], [3.36, 1.79, 4.5], [10.44, 14.2, 4.46], [5.71, 5.92, 4.42], [10.51, 5.91, 4.44], [8.07, 10.03, 4.46], [12.83, 10.05, 4.47], [2.13, 7.95, 6.63], [4.5, 12.11, 6.62], [9.24, 12.11, 6.55], [4.53, 3.81, 6.62], [9.27, 3.85, 6.61], [6.89, 7.98, 6.49], [11.65, 7.98, 6.64], [4.47, 7.96, 8.79], [6.76, 12.06, 8.67], [11.63, 12.15, 8.77], [6.94, 3.87, 8.7], [13.93, 16.26, 8.73], [9.28, 7.95, 8.64], [2.17, 3.81, 8.8], [3.22, 5.34, 10.87], [5.85, 10.01, 10.81], [10.17, 9.87, 10.8], [9.94, 14.38, 10.83], [12.87, 14.24, 10.83], [7.76, 6.09, 10.77], [1.19, 2.1, 10.85], [2.98, 1.49, 13.27], [8.19, 13.7, 13.27], [4.57, 3.87, 13.3], [3.34, 6.52, 13.29], [7.47, 3.67, 13.24], [6.19, 6.24, 13.24], [4.96, 8.9, 13.3], [12.66, 15.78, 13.34], [9.12, 6.01, 13.21], [7.86, 8.65, 13.13], [6.56, 11.3, 13.28], [11.97, 5.79, 13.31], [10.77, 8.41, 13.25], [9.49, 11.07, 13.3], [1.77, 4.05, 13.29], [12.36, 10.78, 13.24], [11.06, 13.47, 13.37], [2.04, 9.07, 13.31], [3.69, 11.45, 13.19], [4.47, 2.21, 14.75], [9.67, 14.39, 14.75], [6.09, 4.59, 14.74], [4.85, 7.21, 14.74], [8.97, 4.37, 14.75], [7.73, 6.98, 14.67], [6.47, 9.6, 14.7], [14.18, 16.53, 14.75], [10.59, 6.77, 14.74], [9.35, 9.38, 14.69], [8.07, 12.0, 14.74], [1.6, 2.4, 14.75], [12.24, 9.14, 14.74], [10.96, 11.76, 14.76], [3.22, 4.82, 14.75], [1.95, 7.41, 14.76], [12.57, 14.15, 14.8], [3.56, 9.82, 14.73], [5.17, 12.2, 14.72], [2.98, 1.47, 16.19], [8.17, 13.65, 16.18], [4.6, 3.86, 16.19], [3.34, 6.47, 16.18], [7.47, 3.65, 16.17], [6.22, 6.26, 16.15], [4.96, 8.87, 16.16], [12.67, 15.83, 16.2], [9.09, 6.04, 16.16], [7.84, 8.65, 16.13], [6.57, 11.26, 16.16], [11.97, 5.82, 16.18], [10.71, 8.43, 16.17], [9.45, 11.04, 16.18], [1.72, 4.08, 16.19], [12.33, 10.82, 16.18], [11.06, 13.43, 16.21], [2.07, 9.08, 16.2], [3.68, 11.47, 16.17], [4.47, 2.19, 17.64], [9.67, 14.37, 17.63], [6.09, 4.59, 17.62], [4.84, 7.2, 17.61], [8.97, 4.37, 17.62], [7.71, 6.99, 17.6], [6.46, 9.59, 17.6], [14.17, 16.55, 17.63], [10.59, 6.76, 17.62], [9.33, 9.37, 17.62], [8.06, 11.98, 17.62], [1.6, 2.41, 17.64], [12.21, 9.15, 17.63], [10.94, 11.76, 17.64], [3.21, 4.8, 17.63], [1.95, 7.41, 17.63], [12.56, 14.16, 17.64], [3.57, 9.81, 17.62], [5.18, 12.2, 17.63], [2.97, 1.47, 19.1], [8.17, 13.64, 19.08], [4.59, 3.86, 19.08], [3.33, 6.46, 19.07], [7.47, 3.64, 19.06], [6.21, 6.26, 19.06], [4.95, 8.87, 19.05], [12.66, 15.82, 19.08], [9.09, 6.04, 19.07], [7.83, 8.65, 19.06], [6.56, 11.26, 19.07], [11.96, 5.82, 19.08], [10.7, 8.43, 19.08], [9.44, 11.04, 19.1], [1.71, 4.08, 19.09], [12.32, 10.82, 19.08], [11.06, 13.42, 19.09], [2.06, 9.08, 19.08], [3.68, 11.48, 19.07], [3.27, 8.66, 2.3], [3.4, 11.44, 2.4], [5.74, 12.77, 2.42], [3.46, 3.15, 2.38], [10.41, 12.79, 2.38], [8.23, 3.17, 2.29], [5.73, 4.52, 2.27], [5.78, 7.32, 2.28], [10.52, 4.5, 2.31], [10.55, 7.29, 2.26], [8.03, 8.69, 2.34], [8.07, 11.46, 2.41], [0.96, 4.54, 2.29], [12.84, 11.47, 2.33], [3.36, 7.29, 4.44], [5.63, 8.64, 4.41], [5.7, 11.4, 4.47], [8.03, 12.82, 4.47], [10.48, 11.43, 4.47], [12.79, 12.78, 4.5], [5.78, 3.2, 4.44], [8.08, 4.54, 4.4], [12.84, 15.58, 4.48], [0.97, 0.38, 4.5], [8.15, 7.28, 4.39], [10.45, 8.61, 4.47], [1.03, 3.21, 4.5], [3.31, 4.54, 4.45], [4.47, 6.56, 6.59], [4.54, 9.34, 6.6], [6.86, 10.72, 6.54], [6.9, 13.5, 6.59], [11.6, 10.74, 6.61], [11.62, 13.51, 6.62], [6.88, 2.47, 6.56], [6.92, 5.23, 6.54], [2.08, 10.74, 6.58], [11.7, 5.26, 6.63], [9.24, 6.56, 6.54], [9.3, 9.34, 6.54], [2.12, 2.46, 6.63], [2.19, 5.21, 6.61], [4.57, 5.22, 8.72], [6.8, 6.62, 8.56], [6.84, 9.35, 8.59], [9.27, 10.68, 8.59], [11.64, 9.42, 8.77], [2.05, 6.52, 8.8], [9.18, 13.53, 8.59], [11.53, 14.87, 8.77], [2.13, 9.44, 8.68], [4.46, 10.66, 8.73], [9.28, 5.29, 8.75], [11.57, 6.57, 8.81], [2.2, 1.09, 8.75], [4.64, 2.35, 8.81], [5.88, 4.23, 11.07], [5.22, 7.33, 11.14], [7.93, 8.58, 10.56], [12.47, 8.85, 11.06], [13.7, 11.67, 11.04], [11.27, 12.11, 11.26], [9.17, 4.06, 11.04], [3.44, 9.59, 11.06], [11.68, 4.16, 11.23], [10.15, 7.22, 11.02], [5.08, 12.43, 11.02], [3.77, 2.72, 11.05], [8.2, 11.96, 10.99]], "top_of_the_easiest_route_A": [[2.33, 12.21, 0.25], [2.36, 3.86, 0.28], [7.1, 4.07, 0.21], [4.45, 7.8, 0.21], [9.18, 8.05, 0.25], [6.93, 12.13, 0.25], [11.47, 12.01, 0.26], [4.45, 2.2, 20.54], [9.67, 14.34, 20.48], [6.08, 4.59, 20.5], [4.84, 7.21, 20.48], [8.96, 4.38, 20.5], [7.69, 6.99, 20.48], [6.47, 9.6, 20.47], [14.16, 16.54, 20.51], [10.56, 6.76, 20.51], [9.32, 9.38, 20.54], [8.06, 11.98, 20.53], [1.58, 2.39, 20.55], [12.2, 9.17, 20.5], [10.94, 11.77, 20.55], [3.2, 4.79, 20.52], [1.98, 7.4, 20.51], [12.56, 14.17, 20.53], [3.54, 9.81, 20.48], [5.16, 12.2, 20.52], [2.96, 1.46, 22.1], [8.16, 13.65, 21.95], [4.6, 3.89, 22.01], [3.4, 6.44, 21.97], [7.45, 3.58, 21.88], [6.2, 6.26, 21.99], [4.95, 8.91, 21.86], [12.64, 15.89, 22.02], [8.99, 6.06, 21.97], [7.8, 8.62, 21.98], [6.56, 11.26, 21.94], [11.89, 5.79, 21.98], [10.73, 8.45, 21.97], [9.44, 11.04, 22.1], [1.68, 4.06, 21.97], [12.37, 10.84, 21.98], [11.09, 13.46, 21.98], [2.1, 9.03, 22.01], [3.63, 11.43, 21.97], [2.21, 9.55, 0.19], [5.03, 10.94, 24.16], [2.34, 1.17, 0.48], [4.65, 2.37, 0.06], [9.69, 13.97, 24.17], [11.64, 14.68, 0.18], [4.65, 5.15, 0.07], [6.91, 6.72, 0.06], [9.68, 5.18, 0.04], [11.97, 6.69, 0.05], [6.89, 9.52, 0.03], [9.19, 10.7, 0.47], [11.53, 9.24, 0.04], [1.86, 6.78, 0.02], [12.87, 14.21, 2.36], [1.03, 1.85, 2.39], [8.14, 14.21, 2.31], [3.36, 5.95, 2.21], [8.19, 5.95, 2.2], [5.73, 10.08, 2.28], [10.52, 10.05, 2.39], [3.37, 10.06, 4.46], [3.42, 1.83, 4.52], [10.49, 14.26, 4.44], [5.77, 5.95, 4.43], [10.54, 5.94, 4.42], [8.12, 10.07, 4.49], [12.87, 10.08, 4.46], [2.18, 8.02, 6.58], [4.59, 12.17, 6.57], [9.33, 12.16, 6.64], [4.59, 3.9, 6.6], [9.37, 3.92, 6.58], [6.95, 8.01, 6.54], [11.7, 8.02, 6.63], [4.55, 8.02, 8.76], [7.01, 12.2, 8.8], [11.67, 12.22, 8.58], [7.01, 3.95, 8.82], [14.07, 16.34, 8.67], [9.34, 7.95, 8.66], [2.18, 3.9, 8.85], [3.22, 5.73, 10.84], [5.72, 10.06, 10.81], [10.26, 9.93, 10.85], [8.32, 14.41, 10.82], [13.18, 14.46, 10.79], [8.0, 6.0, 10.79], [1.21, 1.82, 10.82], [2.99, 1.5, 13.25], [8.15, 13.58, 13.36], [4.59, 3.86, 13.25], [3.34, 6.51, 13.37], [7.38, 3.64, 13.24], [6.2, 6.22, 13.25], [4.94, 8.86, 13.3], [12.6, 15.79, 13.25], [9.12, 6.04, 13.27], [7.82, 8.64, 13.14], [6.52, 11.26, 13.34], [11.95, 5.81, 13.28], [10.75, 8.42, 13.29], [9.46, 11.04, 13.34], [1.78, 4.05, 13.28], [12.33, 10.72, 13.32], [11.04, 13.43, 13.18], [2.04, 9.04, 13.28], [3.66, 11.47, 13.14], [4.47, 2.19, 14.75], [9.67, 14.36, 14.71], [6.08, 4.58, 14.74], [4.85, 7.19, 14.77], [8.94, 4.36, 14.71], [7.71, 6.98, 14.69], [6.45, 9.58, 14.73], [14.15, 16.53, 14.69], [10.58, 6.77, 14.76], [9.32, 9.36, 14.72], [8.05, 11.94, 14.79], [1.59, 2.39, 14.74], [12.23, 9.11, 14.77], [10.95, 11.75, 14.75], [3.22, 4.81, 14.76], [1.93, 7.4, 14.78], [12.53, 14.14, 14.71], [3.54, 9.81, 14.71], [5.15, 12.21, 14.73], [2.97, 1.46, 16.18], [8.17, 13.64, 16.19], [4.59, 3.85, 16.18], [3.33, 6.46, 16.2], [7.47, 3.63, 16.16], [6.21, 6.25, 16.17], [4.94, 8.86, 16.17], [12.65, 15.82, 16.16], [9.08, 6.03, 16.16], [7.83, 8.64, 16.15], [6.55, 11.25, 16.19], [11.96, 5.81, 16.17], [10.7, 8.42, 16.19], [9.44, 11.02, 16.2], [1.71, 4.06, 16.19], [12.32, 10.81, 16.2], [11.05, 13.42, 16.16], [2.05, 9.08, 16.17], [3.66, 11.47, 16.15], [4.46, 2.18, 17.64], [9.67, 14.36, 17.62], [6.09, 4.58, 17.62], [4.83, 7.19, 17.62], [8.97, 4.36, 17.61], [7.71, 6.98, 17.61], [6.44, 9.59, 17.61], [14.16, 16.54, 17.61], [10.58, 6.75, 17.62], [9.32, 9.37, 17.63], [8.06, 11.97, 17.64], [1.59, 2.4, 17.64], [12.2, 9.14, 17.64], [10.94, 11.76, 17.64], [3.21, 4.79, 17.64], [1.94, 7.41, 17.64], [12.55, 14.15, 17.62], [3.55, 9.81, 17.61], [5.16, 12.2, 17.62], [2.96, 1.46, 19.1], [8.17, 13.64, 19.08], [4.58, 3.85, 19.08], [3.33, 6.46, 19.08], [7.47, 3.64, 19.06], [6.2, 6.25, 19.06], [4.94, 8.87, 19.05], [12.66, 15.82, 19.07], [9.08, 6.03, 19.07], [7.82, 8.65, 19.06], [6.56, 11.26, 19.07], [11.96, 5.81, 19.08], [10.7, 8.43, 19.08], [9.44, 11.04, 19.1], [1.7, 4.07, 19.09], [12.32, 10.82, 19.09], [11.05, 13.42, 19.08], [2.06, 9.08, 19.07], [3.67, 11.48, 19.07], [3.3, 8.68, 2.3], [3.43, 11.47, 2.38], [5.76, 12.8, 2.43], [3.49, 3.18, 2.38], [10.44, 12.82, 2.39], [8.26, 3.21, 2.29], [5.75, 4.56, 2.27], [5.8, 7.35, 2.28], [10.55, 4.53, 2.3], [10.57, 7.32, 2.26], [8.06, 8.72, 2.35], [8.1, 11.5, 2.42], [0.98, 4.58, 2.28], [12.86, 11.5, 2.32], [3.42, 7.32, 4.43], [5.71, 8.67, 4.42], [5.79, 11.44, 4.49], [8.1, 12.85, 4.53], [10.51, 11.48, 4.48], [12.84, 12.82, 4.46], [5.8, 3.25, 4.42], [8.12, 4.58, 4.41], [12.89, 15.61, 4.46], [1.03, 0.42, 4.48], [8.19, 7.32, 4.41], [10.46, 8.66, 4.49], [1.07, 3.24, 4.5], [3.35, 4.58, 4.44], [4.52, 6.61, 6.59], [4.6, 9.38, 6.56], [6.99, 10.8, 6.64], [6.98, 13.58, 6.65], [11.63, 10.74, 6.58], [11.72, 13.59, 6.53], [6.94, 2.64, 6.5], [7.01, 5.3, 6.59], [2.17, 10.8, 6.56], [11.77, 5.32, 6.57], [9.31, 6.6, 6.55], [9.35, 9.39, 6.58], [2.18, 2.53, 6.65], [2.24, 5.26, 6.61], [4.62, 5.31, 8.76], [6.87, 6.66, 8.67], [6.94, 9.42, 8.62], [11.64, 9.46, 8.74], [2.15, 6.61, 8.69], [9.38, 13.84, 8.53], [11.73, 14.92, 8.73], [2.29, 9.47, 8.65], [4.61, 10.75, 8.63], [9.4, 5.27, 8.77], [11.68, 6.65, 8.8], [2.34, 1.12, 8.71], [4.58, 2.53, 8.79], [5.72, 4.66, 11.01], [5.72, 7.46, 11.04], [8.02, 8.65, 10.56], [7.95, 11.1, 11.24], [12.49, 8.66, 11.04], [9.5, 12.12, 9.9], [8.55, 3.1, 11.0], [3.44, 8.56, 11.08], [3.58, 11.6, 10.58], [10.8, 4.69, 11.04], [10.31, 7.19, 11.04], [5.91, 12.73, 11.05], [3.5, 3.1, 11.0], [12.55, 11.84, 10.98]]}, "notes_on_the_results": {"doubts": ["For Sb in place of Si, with one Si vacancy, at the interface: in r²SCAN, the cell without the defect is magnetic, which may be an artefact.", "For Sb in place of Si, with one Si vacancy, at the interface: the final single point at its highest point along [110] is magnetic, which lowers it by 0.07 eV in r²SCAN, and it wasn't relaxed in that state.", "For Sb in place of Si, with one Si vacancy, at the interface: the final single point at its highest point along the normal to [110] is magnetic, which lowers it by 0.07 eV in r²SCAN, and it wasn't relaxed in that state."]}, "run_times": ["search for forms and paths on the learned potential PET-MAD, 2 runs (258 atoms): 74 to 14,226 s each on 16 vCPUs (AMD EPYC 9755).", "r²SCAN relaxations of forms, paths and saddles in the DFT code, 50 runs (258 atoms): 21 to 554 s each on one H100.", "force constants on the learned potential PET-MAD, from which DFT's optimiser starts, 41 runs (258 atoms): 90 to 779 s each on 8 vCPUs (AMD EPYC 9755).", "search for forms and paths on the learned potential PET-MAD, 25 runs (95 to 258 atoms): 2 to 4,545 s each on 8 vCPUs (AMD EPYC 9755, Intel Xeon).", "r²SCAN single point, with a search for lower electronic states, in the DFT code, 7 runs (258 atoms): 167 to 225 s each on one H100.", "PBEsol stresses of the perfect crystal, for its lattice, in the DFT code (6 atoms): 76 s on 16 vCPUs (AMD EPYC).", "PBEsol single point, with a search for lower electronic states, in the DFT code, 3 runs (258 atoms): 54 to 73 s each on one H100.", "RPBE stresses of the perfect crystal, for its lattice, in the DFT code (6 atoms): 59 s on 16 vCPUs (AMD EPYC).", "RPBE single point, with a search for lower electronic states, in the DFT code, 3 runs (258 atoms): 63 to 78 s each on one H100.", "r²SCAN single point, with a search for lower electronic states, in the DFT code (259 atoms): 185 s on one H200.", "PBEsol single point, with a search for lower electronic states, in the DFT code (259 atoms): 52 s on one H200.", "RPBE single point, with a search for lower electronic states, in the DFT code (259 atoms): 74 s on one H200.", "r²SCAN relaxations of forms, paths and saddles in the DFT code, 13 runs (95 atoms): 176 to 897 s each on 8 vCPUs (AMD EPYC 9755).", "r²SCAN single point, with a search for lower electronic states, in the DFT code, 7 runs (95 to 96 atoms): 461 to 691 s each on 8 vCPUs (AMD EPYC, AMD EPYC 9755).", "PBEsol single point, with a search for lower electronic states, in the DFT code, 3 runs (95 to 96 atoms): 241 to 375 s each on 8 vCPUs (AMD EPYC, AMD EPYC 9755).", "RPBE single point, with a search for lower electronic states, in the DFT code, 3 runs (95 to 96 atoms): 206 to 306 s each on 8 vCPUs (AMD EPYC, AMD EPYC 9755)."]}